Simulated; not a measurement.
{"formula": "Co3Ir2", "space_group": "R-3m", "property": "plasma frequency and Fermi velocity", "method": {"name": "r²SCAN", "program": "The DFT code and BoltzTraP2 26.3.1", "known_error": "In our tests on 28 metals, its plasma frequencies missed the measured ones by 13% in the median and were mostly too high, most of all in the magnets Fe and FeSn, at 1.7 and 2.6 times the measured."}, "notes": ["BoltzTraP2 interpolated the bands from 786 irreducible k-points. The sums over the Fermi surface are at 300 K, without spin–orbit coupling. The plasma frequency is Drude's, unscreened. All electrons are taken to have one mean free path λ, which isn't calculated. Correlations that make electrons heavier are left out.", "These are the figures of the magnetic order that is given, and can change much with that order.", "The remaining notes are on the crystal's structure and ground state.", "r²SCAN puts the magnetic metals Cr, Fe and Co too low in energy beside many of their compounds, so one that has been made can seem unstable, most of all where that element is among its competing phases.", "r²SCAN can give a metal moments that are too large, or that the real one lacks, and can choose the wrong order."], "values": {"plasma_frequency_eV": 6.47, "rms_fermi_velocity_1e5_m_per_s": 4.51, "resistivity_times_mean_free_path_1e-16_ohm_m2": 6.93, "lowest_plasma_frequency_eV": 5.13, "highest_plasma_frequency_eV": 7.04, "resistivity_times_mean_free_path_along_best_axis_1e-16_ohm_m2": 5.99, "resistivity_times_mean_free_path_along_worst_axis_1e-16_ohm_m2": 10.1, "spin_polarisation_of_current_percent": 24}, "structure": {"cell": {"a": 2.636, "c": 31.312}, "sites": [["Co", "3a", 0, 0, 0], ["Co", "6c", 0, 0, 0.1974], ["Ir", "6c", 0, 0, 0.4008]], "relaxed_in": "r²SCAN", "starting_structure": "a calculated one from the Alexandria database"}, "ground_state": {"method": "r²SCAN", "program": "dft", "energy_above_hull_meV_per_atom": 58, "magnetic_order": "ferromagnetic"}, "notes_on_the_results": {"notes": ["The plasma frequency is 7.04 eV in the ab plane and 5.13 along c, with a root mean square of 6.47.", "The resistivity times λ is 5.99 × 10⁻¹⁶ Ω m² in the ab plane and 10.1 along c, with a harmonic mean of 6.93.", "The mean plasma frequency is 5.09 eV for the majority spin and 4.00 eV for the minority spin, which add in squares. In these sums the two spins have 0.19 and 0.80 states per eV and atom, with root-mean-square velocities of 8.03 and 3.11 × 10⁵ m/s. With one relaxation time, the current's spin polarisation is 24%, in favour of the majority spin."]}, "run_times": {"this_property": ["r²SCAN single point with band energies, 6 runs (5 atoms, 1,600 k-points, spin-polarised): from 11 s (bands at 320 k-points) to 17 s (bands at 393 k-points) on 16 vCPUs (AMD EPYC), summing to 80 s.", "BoltzTraP2, band interpolation and Boltzmann transport, 3 runs (5 atoms, 17 bands): from 31 s (160 irreducible k-points) to 54 s (786 irreducible k-points) on 4 vCPUs, summing to 1.9 min.", "Together these used 29 vCPU-minutes."]}}